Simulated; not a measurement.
{"material": "amorphous SiO₂/largely crystalline HfO₂ with an oxide layer of Tm, at 10.9×10¹⁴ cations/cm²", "family": "thinner and thicker dipole layers between amorphous silica and largely crystalline hafnia", "design": {"dopant": "Tm", "codopant": null, "share": 50, "cations": 12}, "added_cations_1e14_per_cm2": {"Tm": 10.88}, "method": "Learned potentials made this structure. NEP89 quenched the two films, and PET-MAD relaxed them, and then, with every mass set to 25 u, melted the middle of the stack at 5000 K, held it at 3200 K for 4.5 ps, cooled it to 1400 K in 9 ps and then to 100 K, and relaxed it. r²SCAN in our DFT code at 500 eV (PAW, Γ point, dipole correction) then relaxed it for up to 12 steps, towards 0.12 eV/Å. Atoms tagged 0 stayed where the potentials put them, and those tagged 2 moved as one body. The undoped stacks' and crystalline oxides' values were calculated beforehand in our DFT code, with the same PAW files. A threshold shift is the vacuum step of a blank, which is the same stack with a layer of HfO₂, less this stack's. The learned potential is poor for open 4f shells, so it melted Lu in place of Tm, and only the DFT relaxation tells the two apart. There Tm is trivalent, with its 4f electrons held in the core, so their levels are left out of the gap. The blank's layer has as many cations as this one. What HSE06 adds to the blank is taken from a blank with eight. No cell was tested for whether bonds still join the silica to the hafnia.", "check_against_measurements": "At this dose the method failed its check. With La, Al and Y, mean shifts from the blank were 0.37 V off, where predicting no shift gives 0.29, though the three came out in the measured order. From the stack with no layer, which wasn't the check's zero, they were 0.20 V off. The measured values were interpolated or scaled from other doses, and the other elements and quantities are unchecked at this one. No measured shift was compared for Tm.", "limits": "There is no silicon channel, gate metal or fixed charge, and the layer was put at the interface by hand. The potentials have no explicit long-range electrostatics. PET-MAD's energies favour large dipoles more than r²SCAN's do, so it probably exaggerates differences between layers. The slab's free faces can set its gap. The melt's height is fixed by an assumed volume for each oxide, which the added thickness mostly repeats.", "note": "This is one small glass. Its step scatters from glass to glass by 0.6 to 1.2 V, depending on the layer, so only the mean of many is a prediction. A state's shares are as our DFT code divides it among the atoms, and another division would give other shares.", "caution": "Some of these results are doubtful; see the notes after them.", "zero_of_the_shifts": "The blank only adds HfO₂ to HfO₂, which should shift nothing, yet its vacuum step lies 0.41 ± 0.05 V from that of the stack with no layer, for an unknown cause. So the zero of these shifts is unsure by about that much, and those from the blank were mostly more negative than the measured ones. This layer's mean shift is negative from the blank and positive from the stack with no layer, so the calculation doesn't show which way it moves a threshold.", "threshold_shift_of_all_cells_V": {"mean": -0.392, "standard_error": 0.08, "cells": 128, "mean_from_the_stack_with_no_layer": 0.018}, "r2SCAN": {"vacuum_step_hafnia_less_silica_eV": -0.969, "slab_gap_eV": 4.141, "highest_filled_state_shares": {"O": 0.95, "Si": 0.0, "Hf": 0.04, "Tm": 0.0}, "lowest_empty_state_shares": {"O": 0.57, "Si": 0.03, "Hf": 0.12, "Tm": 0.28}, "threshold_shift_V": -0.501, "largest_force_left_eV_per_angstrom": 0.362, "dopants": {"Tm": {"effective_coordination_number": 5.27, "oxygen_bond_angstrom": 2.199, "share_of_its_oxygens_on_Si": 0.34, "share_of_its_oxygens_on_Hf": 0.66}}, "Si_O_Si_bridges": 42, "oxygens_on_one_Si": 12, "O_O_bonds": 0}, "structure_from_the_learned_potentials": {"cell_angstrom": [10.5, 10.5, 30.0], "elements": "O O O O O Si Si O Si Si Si O Si Si O O O Si O Si Si O O Si Si Si O O O O O Si O O O O O O O O Si O O O Si O O O O O O O O Si O O O Si Si O Si Si Si O Si O Si O O O O O Hf O O O Hf O Hf O O O O O O O Hf O O O Hf Hf O O O O Hf O O O O O O Hf Hf O Hf O Hf O O Hf O O Hf Hf O O Hf O Hf O Hf O Hf O Hf O O Hf O Hf O O Hf O O O O O O O Hf Hf O Tm Tm Tm O O Tm O O O O Tm Tm O O O O O O Tm Tm Tm Tm O O O Tm Tm O O", "tags": "101011000000111100101101001100010011001110100001010111001011010010110110211222221212112212212221212111111112222111222112211211122212121221211211111111111111111111111111111111", "positions_angstrom": [[10.395, 7.961, 11.034], [6.463, 9.793, 5.096], [8.519, 7.187, 12.641], [7.145, 3.904, 5.477], [6.359, 6.125, 13.299], [9.291, 0.813, 8.807], [5.062, 9.721, 5.934], [4.737, 3.018, 6.02], [2.286, 0.317, 6.014], [1.471, 7.931, 7.283], [6.609, 5.971, 8.369], [3.157, 4.156, 7.75], [2.271, 5.385, 11.865], [9.603, 8.434, 12.36], [1.261, 8.135, 8.863], [3.521, 4.414, 12.418], [5.326, 6.929, 7.995], [5.747, 4.28, 6.212], [2.398, 6.806, 12.58], [3.699, 2.698, 7.21], [0.555, 9.012, 9.997], [5.373, 2.834, 10.655], [3.79, 0.089, 5.378], [4.17, 3.607, 13.648], [8.681, 3.822, 6.045], [6.807, 9.943, 8.363], [9.848, 9.967, 9.472], [2.731, 10.01, 13.166], [4.597, 8.189, 5.824], [6.177, 4.528, 7.763], [0.676, 4.201, 8.389], [4.035, 2.162, 10.006], [8.748, 3.639, 7.665], [8.982, 10.395, 5.157], [0.884, 4.604, 12.186], [6.756, 5.957, 9.942], [1.889, 9.407, 6.725], [8.011, 6.479, 7.649], [9.796, 2.166, 9.617], [7.666, 0.824, 8.715], [2.185, 4.286, 9.069], [4.516, 2.015, 8.429], [4.633, 4.489, 14.93], [9.978, 0.842, 7.373], [9.97, 1.032, 5.757], [5.452, 10.163, 7.473], [8.366, 7.775, 5.334], [2.592, 2.943, 9.923], [2.732, 6.909, 7.03], [1.592, 9.97, 10.734], [0.962, 0.732, 5.15], [1.24, 1.508, 12.411], [3.63, 0.952, 11.024], [2.34, 0.349, 11.873], [9.45, 2.54, 5.398], [2.49, 1.681, 6.887], [6.364, 8.714, 12.531], [7.912, 9.303, 5.675], [7.039, 9.756, 11.463], [6.665, 9.34, 9.896], [9.066, 6.73, 6.389], [7.082, 7.559, 13.432], [4.341, 6.862, 6.685], [4.889, 5.607, 5.78], [6.31, 2.352, 11.904], [9.337, 5.275, 5.707], [9.72, 3.731, 8.955], [6.59, 0.764, 11.768], [0.046, 7.358, 6.719], [2.388, 5.455, 10.174], [9.308, 4.528, 10.283], [7.828, 9.237, 7.309], [9.513, 9.349, 23.364], [1.535, 2.366, 20.403], [2.981, 8.678, 16.151], [0.126, 0.599, 23.084], [6.845, 7.598, 24.455], [5.693, 2.348, 24.894], [4.254, 2.347, 23.375], [2.885, 9.34, 24.837], [6.727, 2.345, 20.531], [0.441, 5.849, 24.9], [4.028, 5.803, 21.034], [5.694, 5.852, 24.894], [1.428, 5.877, 20.954], [9.362, 9.374, 21.138], [6.846, 4.099, 24.46], [2.884, 5.843, 24.848], [9.068, 5.865, 21.157], [0.127, 4.097, 23.088], [9.511, 2.349, 23.367], [5.168, 5.868, 19.101], [2.848, 0.597, 22.889], [5.374, 4.097, 23.078], [2.885, 2.339, 24.853], [9.457, 4.013, 19.319], [9.512, 5.849, 23.363], [9.267, 2.523, 17.069], [0.442, 2.346, 24.904], [4.213, 3.931, 19.126], [3.948, 0.372, 19.229], [3.927, 9.263, 21.297], [8.928, 9.293, 17.156], [5.228, 2.06, 18.94], [0.002, 5.841, 19.451], [9.182, 2.289, 21.325], [10.46, 9.397, 19.349], [5.375, 7.595, 23.069], [4.256, 5.845, 23.374], [2.851, 7.585, 22.888], [8.132, 2.352, 24.832], [7.971, 7.756, 20.849], [3.948, 2.297, 21.19], [6.25, 7.258, 20.111], [1.594, 7.594, 24.473], [1.592, 4.094, 24.48], [8.101, 4.099, 22.875], [1.446, 9.378, 20.787], [1.254, 1.925, 14.531], [8.101, 0.603, 22.875], [6.842, 0.599, 24.458], [9.099, 7.637, 19.16], [2.576, 7.603, 20.739], [8.133, 9.349, 24.825], [2.738, 4.071, 20.613], [6.584, 0.311, 18.919], [7.899, 0.679, 20.739], [2.849, 4.086, 22.896], [0.443, 9.346, 24.901], [4.258, 9.345, 23.366], [9.263, 0.654, 19.191], [1.594, 0.595, 24.476], [10.161, 3.067, 14.089], [0.129, 7.599, 23.079], [8.064, 3.904, 20.812], [5.694, 9.349, 24.887], [8.133, 5.852, 24.827], [6.858, 9.479, 21.137], [8.104, 7.596, 22.872], [9.791, 5.89, 17.428], [6.856, 4.744, 19.4], [5.372, 0.599, 23.073], [2.607, 0.66, 20.72], [8.436, 7.39, 16.943], [10.481, 8.662, 13.646], [5.308, 9.197, 19.723], [7.716, 5.315, 11.547], [8.092, 0.774, 17.41], [3.081, 2.686, 14.445], [1.16, 7.608, 18.935], [0.428, 2.507, 18.454], [6.575, 2.55, 17.533], [1.275, 3.26, 16.332], [3.818, 7.612, 19.093], [4.283, 5.748, 17.19], [1.995, 8.203, 14.08], [7.994, 4.125, 17.586], [5.429, 2.682, 13.221], [7.704, 3.191, 11.98], [8.05, 5.247, 15.741], [3.927, 1.922, 17.256], [1.439, 6.244, 15.55], [1.57, 4.549, 18.799], [10.419, 4.758, 15.534], [2.766, 0.102, 17.085], [6.03, 5.944, 15.526], [3.349, 3.799, 16.606], [7.28, 7.835, 15.024], [8.623, 9.675, 11.891], [1.303, 0.316, 18.634], [10.141, 2.996, 11.925], [2.495, 7.014, 17.234], [1.233, 0.466, 15.744], [6.684, 6.772, 17.546]]}, "structure_after_r2SCAN": {"cell_angstrom": [10.5, 10.5, 30.0], "elements": "O O O O O Si Si O Si Si Si O Si Si O O O Si O Si Si O O Si Si Si O O O O O Si O O O O O O O O Si O O O Si O O O O O O O O Si O O O Si Si O Si Si Si O Si O Si O O O O O Hf O O O Hf O Hf O O O O O O O Hf O O O Hf Hf O O O O Hf O O O O O O Hf Hf O Hf O Hf O O Hf O O Hf Hf O O Hf O Hf O Hf O Hf O Hf O O Hf O Hf O O Hf O O O O O O O Hf Hf O Tm Tm Tm O O Tm O O O O Tm Tm O O O O O O Tm Tm Tm Tm O O O Tm Tm O O", "tags": "101011000000111100101101001100010011001110100001010111001011010010110110211222221212112212212221212111111112222111222112211211122212121221211211111111111111111111111111111111", "positions_angstrom": [[10.282, 7.85, 10.948], [6.463, 9.793, 5.096], [8.42, 7.086, 12.592], [7.145, 3.904, 5.477], [6.209, 6.043, 13.154], [9.336, 0.793, 8.823], [5.062, 9.721, 5.934], [4.737, 3.018, 6.02], [2.286, 0.317, 6.014], [1.471, 7.931, 7.283], [6.609, 5.971, 8.369], [3.157, 4.156, 7.75], [2.247, 5.294, 11.851], [9.495, 8.329, 12.276], [1.263, 8.072, 8.856], [3.462, 4.235, 12.233], [5.326, 6.929, 7.995], [5.747, 4.28, 6.212], [2.521, 6.745, 12.433], [3.699, 2.698, 7.21], [0.579, 8.907, 10.019], [5.361, 2.779, 10.629], [3.79, 0.089, 5.378], [4.077, 3.408, 13.478], [8.681, 3.822, 6.045], [6.807, 9.943, 8.363], [9.995, 10.021, 9.535], [2.5, 10.189, 13.292], [4.597, 8.189, 5.824], [6.177, 4.528, 7.763], [0.676, 4.201, 8.389], [4.015, 2.116, 9.992], [8.748, 3.639, 7.665], [8.982, 10.395, 5.157], [0.857, 4.608, 12.418], [6.742, 5.974, 9.936], [1.889, 9.407, 6.725], [8.011, 6.479, 7.649], [9.808, 2.18, 9.578], [7.708, 0.777, 8.776], [2.168, 4.238, 9.05], [4.516, 2.015, 8.429], [4.339, 4.361, 14.738], [9.978, 0.842, 7.373], [9.97, 1.032, 5.757], [5.452, 10.163, 7.473], [8.366, 7.775, 5.334], [2.565, 2.879, 9.874], [2.732, 6.909, 7.03], [1.743, 9.635, 10.83], [0.962, 0.732, 5.15], [1.14, 1.422, 12.076], [3.609, 0.881, 10.984], [2.302, 0.291, 11.807], [9.45, 2.54, 5.398], [2.49, 1.681, 6.887], [6.248, 8.629, 12.445], [7.912, 9.303, 5.675], [6.95, 9.665, 11.405], [6.598, 9.274, 9.841], [9.066, 6.73, 6.389], [6.949, 7.461, 13.339], [4.341, 6.862, 6.685], [4.889, 5.607, 5.78], [6.316, 2.257, 11.846], [9.337, 5.275, 5.707], [9.718, 3.748, 8.939], [6.516, 0.667, 11.726], [0.046, 7.358, 6.719], [2.25, 5.374, 10.184], [9.313, 4.533, 10.276], [7.828, 9.237, 7.309], [9.437, 8.594, 22.858], [1.514, 1.615, 19.831], [3.23, 8.192, 15.789], [0.05, -0.156, 22.579], [6.769, 6.843, 23.949], [5.617, 1.593, 24.388], [4.178, 1.592, 22.869], [2.809, 8.585, 24.331], [6.711, 1.658, 20.032], [0.365, 5.094, 24.394], [3.962, 5.009, 20.619], [5.618, 5.097, 24.388], [1.36, 5.108, 20.434], [9.303, 8.653, 20.596], [6.769, 3.344, 23.954], [2.808, 5.088, 24.342], [9.057, 5.083, 20.655], [0.051, 3.342, 22.582], [9.434, 1.594, 22.861], [5.121, 5.144, 18.864], [2.772, -0.158, 22.383], [5.298, 3.342, 22.572], [2.809, 1.584, 24.347], [9.461, 3.251, 18.727], [9.436, 5.094, 22.857], [9.238, 1.702, 16.487], [0.366, 1.591, 24.398], [4.236, 3.211, 18.699], [4.01, -0.343, 18.713], [3.884, 8.561, 20.783], [9.222, 8.573, 16.882], [5.286, 1.345, 18.476], [-0.001, 5.057, 18.907], [9.141, 1.567, 20.811], [10.398, 8.692, 18.818], [5.299, 6.84, 22.563], [4.18, 5.09, 22.868], [2.775, 6.83, 22.383], [8.056, 1.597, 24.326], [7.928, 6.999, 20.379], [3.889, 1.538, 20.707], [6.153, 6.41, 19.975], [1.517, 6.839, 23.968], [1.516, 3.339, 23.974], [8.025, 3.344, 22.369], [1.362, 8.63, 20.382], [1.227, 1.553, 14.297], [8.025, -0.152, 22.369], [6.766, -0.156, 23.952], [9.035, 6.774, 18.704], [2.458, 6.918, 20.318], [8.056, 8.594, 24.319], [2.673, 3.283, 20.138], [6.626, -0.401, 18.431], [7.891, -0.053, 20.208], [2.773, 3.331, 22.39], [0.366, 8.591, 24.395], [4.182, 8.59, 22.86], [9.291, 0.003, 18.662], [1.518, -0.16, 23.97], [10.09, 2.706, 13.839], [0.053, 6.844, 22.574], [8.085, 3.186, 20.262], [5.618, 8.594, 24.382], [8.057, 5.097, 24.321], [6.844, 8.738, 20.58], [8.027, 6.841, 22.367], [9.752, 5.183, 16.821], [6.899, 4.088, 18.773], [5.296, -0.156, 22.567], [2.588, -0.127, 20.211], [8.3, 6.798, 16.74], [10.417, 8.605, 13.517], [5.343, 8.396, 19.139], [7.602, 5.204, 11.532], [8.076, 0.01, 16.856], [3.052, 2.317, 14.079], [1.079, 6.895, 18.476], [0.412, 1.654, 17.808], [6.613, 1.786, 17.048], [1.276, 3.052, 15.803], [3.734, 6.916, 18.756], [4.26, 5.24, 16.983], [1.936, 8.031, 13.923], [8.015, 3.389, 16.959], [5.48, 2.648, 13.165], [7.729, 3.051, 11.87], [7.503, 5.049, 15.663], [3.965, 1.377, 16.816], [1.447, 6.21, 15.117], [1.651, 3.833, 18.254], [10.671, 4.577, 14.899], [2.909, -0.425, 16.746], [5.642, 5.938, 15.394], [3.318, 3.309, 16.472], [7.123, 7.75, 14.913], [8.527, 9.57, 11.819], [1.4, -0.501, 18.29], [10.122, 2.922, 11.791], [2.534, 6.56, 16.906], [1.2, 0.372, 15.84], [6.434, 6.873, 17.411]]}, "notes_on_the_results": {"known_limit": "Where our DFT code holds a lanthanide's 4f shell in the core, it uses pslibrary's PAW files with an added f projector. That projector was set by agreement with VASP, so a repeat in VASP isn't wholly independent. "}, "run_times": ["melt and quench of 2 cells with the learned potential PET-MAD, 64 runs (174 atoms): 3,238 to 5,021 s each on 4 vCPUs (AMD EPYC).", "r²SCAN relaxation in our DFT code, 128 runs (174 atoms): 156 to 1,093 s each on 16 vCPUs (AMD EPYC, Intel Xeon).", "HSE06 single point in our DFT code, 4 runs (174 atoms): 609 to 1,750 s each on 16 vCPUs (AMD EPYC, Intel Xeon)."]}